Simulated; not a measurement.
{"formula": "Mo0.897W0.103S2", "space_group": "R3m", "property": "random alloy", "of": {"alloy": "Mo1-xWxS2", "x": 0.103}, "method": {"name": "r²SCAN+rVV10 on a special quasirandom cell of 117 atoms, at 0 K and without the entropy of mixing; the gap is HSE06's without spin–orbit coupling, self-consistent on one k-point, plus what a dense mesh adds in the end members, and with degenerate band edges averaged", "program": "The DFT code, and icet 4.0 for the arrangement", "known_error": "In our tests on 150 semiconductors to which it gave 1 to 4 eV, HSE06 missed the measured gap by 0.3 eV on average, and was up to about 1 eV too narrow in ionic ones."}, "notes": ["A point with no name holds a band edge of an end member, and in the alloy may lie on a valley's slope.", "In our tests two codes' mixing energies differed by up to 1.3 meV per atom, which here would be 0.04 eV in the interaction parameter.", "The cell holds only 4 W atoms, so it is a rough stand-in for a random alloy, above all for the bowing.", "The distances are means over each shared site's 6 nearest atoms.", "The formation energy is relative to bcc Mo, bcc W and orthorhombic S₈.", "Our list of phases has no other structure of this formula, so none was compared.", "Coordinates of k are in the reciprocal axes of the conventional cell."], "values": {"band_gap_eV": 1.44, "band_gap_with_spin_orbit_eV": 1.43, "gap_type": "indirect", "valence_top_at": "zone-boundary point k = (0, 0, 1.5)", "conduction_bottom_at": "near k = (0.33, 0.33, 0)", "least_direct_gap_at_the_points_calculated_eV": 2.15, "gaps_to_the_conduction_edge_at_other_points_eV": {"near k = (0.18, 0.18, 0)": 1.51}, "bowing_at_this_x_eV": 0.07, "end_members_gaps_in_this_structure_eV": {"MoS2": 1.42, "WS2": 1.6}, "mixing_energy_meV_per_atom": -0.6, "interaction_parameter_eV_per_shared_site": -0.02, "formation_energy_eV_per_atom": -0.984, "density_g_per_cm3": 5.19, "volume_Å3_per_atom": 18.05, "volume_above_vegards_law_percent": 0.1, "mean_nearest_neighbour_distances_Å": {"Mo–S": 2.4, "W–S": 2.4}}, "structure": {"cell": {"a": 3.175, "c": 18.6}, "sites": [[{"Mo": 0.897, "W": 0.103}, "3a", 0, 0, 0], ["S", "3a", 0, 0, 0.2498], ["S", "3a", 0, 0, 0.417]], "relaxed_in": "r²SCAN+rVV10", "starting_structure": "one between the relaxed MoS2 and WS2, both begun in the structure of MoS2, which is a measured one from the Crystallography Open Database"}, "ground_state": {"method": "r²SCAN+rVV10", "program": "dft", "energy_above_hull_meV_per_atom": 0}, "notes_on_the_results": {"notes": ["The structure is the supercell's average, in MoS2's symmetry, and the atoms lie up to 0.01 Å from its sites. A learned potential took the relaxation's first steps, and DFT finished it."]}, "run_times": {"this_property": ["r²SCAN+rVV10 single point, 4 runs (3 atoms): from 3 s (196 k-points, spin-polarised) to 9 s (312 k-points) on 4 vCPUs (AMD EPYC), summing to 22 s.", "r²SCAN+rVV10 relaxation, 4 runs (3 atoms): from 4 s (196 k-points, 8 steps) to 9 s (196 k-points, 7 steps) on 4 vCPUs (AMD EPYC), summing to 24 s.", "r²SCAN+rVV10 relaxation (117 atoms, 2×2×2 k-mesh, 7 steps): 2.5 min on 16 vCPUs (AMD EPYC).", "r²SCAN+rVV10 single point with band energies, 6 runs (3 atoms): from 3 s (196 k-points, bands at 38 k-points) to 5 s (39 k-points, bands at 3 k-points) on 4 vCPUs (AMD EPYC), summing to 23 s.", "r²SCAN+rVV10 single point with band energies (117 atoms, 1 k-point, bands at 7 k-points): 59 s on 16 vCPUs (AMD EPYC).", "The learned potential PET-MAD, first guess at the structure, which DFT may not use (3 atoms): 16 s on 4 vCPUs (AMD EPYC).", "The learned potential PET-MAD, relaxations of the shaken end members, with the choice of their supercell (117 atoms): 47 s on 4 vCPUs (AMD EPYC).", "HSE06 single point with band energies, 4 runs (3 atoms, bands at 3 k-points): from 8 s to 14 s (both of those: 432 k-points) on 16 vCPUs (AMD EPYC), summing to 42 s.", "icet and the learned potential PET-MAD, search for a special quasirandom structure, and its relaxation to start DFT from (117 atoms): 43 s on 4 vCPUs (AMD EPYC).", "r²SCAN+rVV10+SOC single point with band energies, 2 runs (3 atoms, 39 k-points, bands at 3 k-points): 5 to 8 s each on 4 vCPUs (AMD EPYC).", "r²SCAN+rVV10+SOC single point with band energies (117 atoms, 1 k-point, bands at 2 k-points): 2.0 min on 16 vCPUs (AMD EPYC).", "HSE06 single point with unfolded bands (117 atoms, 1 k-point, bands at 3 k-points): 18 min on 32 vCPUs (AMD EPYC).", "Together these used 12 vCPU-hours.", "Its runs, timed or not, include those on its pure end members."]}}